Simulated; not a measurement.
{"material": "C2/m TiO(201) on Pm-3m CoGa(110)", "family": "joints between two conductors", "design": {"substrate": "CoGa", "film": "TiO", "fit": 1}, "method": "One abrupt interface between two stoichiometric slabs in vacuum, at 0 K, with the film strained to the substrate. Indices are on the axes of each space group's standard setting. Each crystal was relaxed beforehand in r²SCAN+rVV10 in VASP. The learned potential PET-MAD ranked its faces and endings, and with D3 chose the arrangement, and but for magnetic metals and some other magnets set the film's thinning and inner displacements and each slab's far face, which DFT holds as they are. r²SCAN+rVV10 in our DFT code (PAW, 480 eV, dipole correction) relaxed up to 6 Å on each side of the interface, and the same atoms of each slab alone, for up to three pairs of endings. The values are those of the pair with the highest work of separation less the cost of its two cuts, which is the potential's less what the bare slabs gain in DFT.", "check_against_measurements": {"summary": "The works were compared with published values for 30 pairs. The 6 pairs of solid elements, whose values rest on estimated surface energies, were 0.27 J/m² off (root mean square), but the 24 of a metal on a carbide, nitride or boride, mostly measured as liquid drops and then raised by 28% (the median by which the solid metals' calculated surface energies exceed their liquids' measured surface tensions), were 1.3 J/m² too high on average, and their differences hardly beat predicting none (1.15 against 1.26 J/m²). The work functions of 41 faces, nearly all of elements, were 0.31 eV off, and 0.11 eV too low on average. Works between other compounds, and the distance, are unchecked. About a fifth of the library was added after this comparison: most of its magnets, ordered alloys and semimetals, every crystal of over 24 atoms, and those with Pr, Nd or a noble gas.", "properties": {"work of separation": {"bar": "missed, with an error in a change of 1.18 J/m², against a bar of 0.45 and 1.44 for predicting no change", "least_change_taken_as_resolved": "1.45 J/m²"}, "contact potential": {"bar": "missed, with an error in a change of 0.41 eV, against a bar of 0.30 and 0.82 for predicting no change", "least_change_taken_as_resolved": "0.45 eV"}}}, "warnings": ["CoGa is taken to have no magnetic order, and so has no spin here, whether or not r²SCAN would give it a moment.", "Nothing tests how far the two crystals would react in time, or whether this interface could be grown. Other faces, endings or oxygen contents can give very different values."], "substrate": {"formula": "CoGa", "space_group": "Pm-3m", "lattice_lengths_A": [2.836, 2.836, 2.836], "face": "(110)", "cells_in_the_ending": 1, "outer_planes_before_relaxing": "CoGa, CoGa at 2.0 Å", "on_the_relaxed_bare_face": "each element's outermost atom lies at a depth of 0.0 Å for Ga and 0.3 Å for Co", "bare_work_function_eV": 5.02}, "film": {"formula": "TiO", "space_group": "C2/m", "lattice_lengths_A": [9.291, 4.128, 5.825], "face": "(201)", "cells_in_the_ending": 1, "outer_planes_before_relaxing": "TiO, Ti at 0.6 Å, TiO at 1.1 Å, TiO at 1.6 Å", "on_the_relaxed_bare_face": "each element's outermost atom lies at a depth of 0.0 Å for O and 0.4 Å for Ti", "note": "The lattice lengths are the unstrained crystal's, and the bare levels the strained film's.", "bare_work_function_eV": 3.04}, "fit": "2 cells of TiO(201) on 6 of CoGa(110), with [010] along [1-10], in 68.2 Å² and 152 atoms; the film is strained by +0.5% and −2.9% in the plane and +0.8% along its normal", "values": {"work_of_separation_J_per_m2": 2.49, "shortest_distance_across_A": 1.92, "contact_potential_eV": -1.98}, "standard_errors": {"work_of_separation_J_per_m2": 0.06, "contact_potential_eV": 0.08, "shortest_distance_across_A": 0.02}, "definitions": {"work_of_separation_J_per_m2": "The energy to part the interface into two relaxed slabs, with the film still strained.", "shortest_distance_across_A": "The shortest distance between an atom of the substrate and one of the film.", "contact_potential_eV": "The film's work function less the substrate's, on the bare faces that join.", "standard_errors": "Rough allowances for tied endings, a field in a slab, charge in r²SCAN's bands or a semimetal's gap on the k-mesh. They aren't statistical, and leave out the method's own error."}, "search": ["the learned potential PET-MAD, with D3's dispersion, relaxed 30 placings of 3 pairs of endings, and has a work of separation of 2.64 J/m² for this one", "CoGa ends, before relaxing and in one cell of its face, in CoGa, CoGa at 2.0 Å", "TiO ends, before relaxing and in one cell of its face, in TiO, Ti at 0.6 Å, TiO at 1.1 Å, TiO at 1.6 Å"], "other_endings": ["in the same DFT with TiO ending in TiO, TiO at 0.6 Å, Ti at 1.1 Å, TiO at 1.6 Å, which ranks 0.02 J/m² behind: contact potential −2.15 eV and work of separation 2.62 J/m², with a bare work function of 2.87 eV for TiO and O–Co nearest across (its joined cell's furthest atom, of Co, moved 0.83 Å)", "in the same DFT with TiO ending in TiO, O at 0.6 Å, TiO at 1.1 Å, TiO at 1.6 Å, which ranks 0.92 J/m² behind: contact potential −2.47 eV and work of separation 1.61 J/m², with a bare work function of 2.55 eV for TiO and O–Co nearest across (its joined cell's furthest atom, of Ti, moved 0.66 Å)", "another pair of endings ties with the first, in this ranking or in the potential's alone, so its values could have come first"], "bonding": "shortest distance across 1.92 Å (O–Co, the film's atom first); contacts within 1.17 times their covalent radii and 0.7 Å of both atoms' shortest: O–Co 1.5 per nm² at 1.92 Å, Ti–Co 10.3 per nm² at 2.26–3.32 Å, Ti–Ga 13.2 per nm² at 2.56–3.01 Å", "structure": {"cell_A": [[0.0, 4.01, 0.0], [-17.015, 0.0, 0.0], [0.0, 0.0, 38.4]], "symbols": "Co Ga Co Ga Co Ga Co Ga Co Ga Co Ga Co Ga Co Ga Co Ga Co Ga Co Ga Co Ga Co Ga Co Ga Co Ga Co Ga Co Ga Co Ga Co Ga Co Ga Co Ga Co Ga Co Ga Co Ga Co Ga Co Ga Co Ga Co Ga Co Ga Co Ga Co Ga Co Ga Co Ga Co Ga Co Ga Co Ga O Ti O Ti O O Ti Ti Ti O O Ti O Ti O O Ti Ti Ti O O Ti O Ti O O Ti Ti Ti O O Ti O Ti O O Ti Ti Ti O O Ti O Ti O O Ti Ti Ti O O Ti O Ti O O Ti Ti Ti O O Ti O Ti O O Ti Ti Ti O O Ti O Ti O O Ti Ti Ti O", "substrate_atoms": 72, "positions_from_the_learned_potential_A": [[-14.18, 2.01, 7.63], [-12.76, 0.0, 7.34], [-14.18, 4.01, 9.55], [-12.76, 2.0, 9.52], [-14.18, 2.0, 11.53], [-12.76, 4.01, 11.51], [-14.2, 4.01, 13.47], [-12.76, 2.0, 13.47], [-14.16, 2.0, 15.41], [-12.83, 4.01, 15.42], [-14.05, 4.01, 17.61], [-12.74, 2.0, 17.67], [-11.34, 2.01, 7.63], [-9.93, 0.0, 7.34], [-11.34, 4.01, 9.55], [-9.93, 2.0, 9.52], [-11.34, 2.0, 11.53], [-9.93, 4.01, 11.51], [-11.34, 4.01, 13.47], [-9.91, 2.01, 13.49], [-11.36, 2.0, 15.39], [-9.89, 4.01, 15.45], [-11.42, 4.01, 17.21], [-10.04, 2.0, 17.37], [-8.51, 2.01, 7.63], [-7.09, 0.0, 7.34], [-8.51, 4.01, 9.55], [-7.09, 2.0, 9.52], [-8.51, 2.0, 11.53], [-7.09, 4.01, 11.51], [-8.48, 4.01, 13.5], [-7.06, 2.01, 13.52], [-8.49, 2.01, 15.47], [-7.13, 4.01, 15.58], [-8.68, 4.01, 17.8], [-7.22, 2.01, 17.64], [-5.67, 2.01, 7.63], [-4.26, 0.0, 7.34], [-5.67, 4.01, 9.55], [-4.25, 2.0, 9.52], [-5.67, 2.0, 11.53], [-4.25, 4.01, 11.51], [-5.65, 0.0, 13.55], [-4.25, 2.01, 13.58], [-5.71, 2.01, 15.56], [-4.26, 0.0, 15.66], [-5.91, 0.0, 17.62], [-4.46, 2.01, 17.64], [-2.84, 2.01, 7.63], [-1.42, 0.0, 7.34], [-2.84, 4.01, 9.55], [-1.42, 2.0, 9.52], [-2.84, 2.0, 11.53], [-1.42, 4.01, 11.51], [-2.85, 0.0, 13.57], [-1.44, 2.01, 13.55], [-2.83, 2.01, 15.62], [-1.4, 4.01, 15.61], [-2.77, 4.0, 17.68], [-1.14, 2.0, 17.59], [-0.0, 2.01, 7.63], [-15.6, 0.0, 7.34], [-0.0, 4.01, 9.55], [-15.6, 2.0, 9.52], [-17.01, 2.0, 11.53], [-15.6, 4.01, 11.51], [-0.02, 4.01, 13.53], [-15.61, 2.0, 13.49], [-16.98, 2.0, 15.48], [-15.54, 4.01, 15.5], [-16.81, 4.01, 17.55], [-15.43, 2.0, 17.42], [-7.75, 2.0, 31.06], [-8.12, 4.0, 30.95], [-1.38, 2.01, 30.48], [-3.21, 2.0, 29.85], [-3.32, 4.01, 29.99], [-5.22, 2.01, 29.66], [-5.25, 4.01, 29.34], [-7.21, 2.0, 29.15], [-9.15, 4.01, 28.56], [-9.19, 2.0, 28.42], [-2.69, 2.0, 27.96], [-2.72, 4.01, 27.94], [-4.73, 0.0, 27.49], [-6.71, 4.01, 27.01], [-6.76, 2.0, 26.93], [-8.71, 4.0, 26.47], [-8.79, 2.0, 26.34], [-2.21, 1.99, 25.93], [-4.14, 0.02, 25.59], [-4.2, 2.01, 25.35], [-6.18, 4.01, 24.97], [-6.23, 2.0, 24.83], [-8.21, 2.0, 24.41], [-1.69, 0.0, 23.95], [-1.74, 2.0, 23.89], [-3.73, 0.0, 23.45], [-3.79, 2.01, 23.31], [-5.72, 4.01, 22.9], [-7.61, 2.0, 22.49], [-7.67, 4.01, 22.34], [-1.13, 4.01, 21.87], [-1.19, 2.0, 21.87], [-3.22, 2.0, 21.45], [-5.19, 2.01, 20.83], [-5.32, 0.0, 20.92], [-7.17, 2.01, 20.43], [-7.13, 0.0, 19.89], [-9.14, 2.0, 19.92], [-2.78, 1.99, 19.56], [-2.7, 4.0, 19.6], [-16.26, 4.0, 31.06], [-16.62, 2.0, 30.95], [-9.89, 0.0, 30.48], [-11.72, 4.01, 29.85], [-11.82, 2.0, 29.99], [-13.72, 0.0, 29.66], [-13.75, 2.0, 29.34], [-15.72, 4.0, 29.15], [-0.64, 2.0, 28.56], [-0.68, 4.01, 28.42], [-11.2, 4.01, 27.96], [-11.23, 2.0, 27.94], [-13.24, 2.01, 27.49], [-15.22, 2.0, 27.01], [-15.26, 4.01, 26.93], [-0.2, 2.0, 26.47], [-0.28, 4.0, 26.34], [-10.72, 4.0, 25.93], [-12.65, 2.03, 25.59], [-12.71, 0.01, 25.35], [-14.69, 2.0, 24.97], [-14.74, 4.01, 24.83], [-16.72, 4.01, 24.41], [-10.21, 2.01, 23.96], [-10.27, 4.01, 23.89], [-12.24, 2.01, 23.44], [-12.31, 0.0, 23.25], [-14.23, 2.0, 22.89], [-16.13, 4.01, 22.48], [-16.19, 2.0, 22.3], [-9.63, 2.0, 21.93], [-9.69, 4.01, 21.89], [-11.74, 0.0, 21.36], [-13.71, 0.0, 20.8], [-13.86, 2.01, 20.87], [-15.76, 0.0, 20.48], [-15.72, 2.01, 19.96], [-0.74, 4.01, 19.75], [-11.08, 4.01, 19.43], [-11.04, 2.0, 19.65]], "relaxed_positions_A": [[-14.18, 2.01, 7.63], [-12.76, 0.0, 7.34], [-14.18, 4.01, 9.55], [-12.76, 2.0, 9.52], [-14.18, 2.0, 11.53], [-12.76, 4.01, 11.51], [-14.2, 4.01, 13.48], [-12.77, 2.0, 13.47], [-14.16, 2.0, 15.44], [-12.82, 4.01, 15.44], [-14.08, 4.01, 17.59], [-12.74, 2.0, 17.7], [-11.34, 2.01, 7.63], [-9.93, 0.0, 7.34], [-11.34, 4.01, 9.55], [-9.93, 2.0, 9.52], [-11.34, 2.0, 11.53], [-9.93, 4.01, 11.51], [-11.34, 4.01, 13.48], [-9.92, 2.0, 13.49], [-11.38, 2.0, 15.4], [-9.91, 4.01, 15.47], [-11.43, 4.01, 17.25], [-10.06, 2.0, 17.4], [-8.51, 2.01, 7.63], [-7.09, 0.0, 7.34], [-8.51, 4.01, 9.55], [-7.09, 2.0, 9.52], [-8.51, 2.0, 11.53], [-7.09, 4.01, 11.51], [-8.49, 4.01, 13.52], [-7.07, 2.0, 13.52], [-8.51, 2.0, 15.49], [-7.14, 4.01, 15.59], [-8.67, 4.01, 17.73], [-7.24, 2.0, 17.63], [-5.67, 2.01, 7.63], [-4.26, 0.0, 7.34], [-5.67, 4.01, 9.55], [-4.25, 2.0, 9.52], [-5.67, 2.0, 11.53], [-4.25, 4.01, 11.51], [-5.66, -0.0, 13.57], [-4.25, 2.0, 13.58], [-5.71, 2.01, 15.55], [-4.28, 0.0, 15.68], [-5.92, 0.0, 17.63], [-4.5, 2.0, 17.65], [-2.84, 2.01, 7.63], [-1.42, 0.0, 7.34], [-2.84, 4.01, 9.55], [-1.42, 2.0, 9.52], [-2.84, 2.0, 11.53], [-1.42, 4.01, 11.51], [-2.85, -0.0, 13.59], [-1.45, 2.0, 13.56], [-2.84, 2.01, 15.64], [-1.41, 4.01, 15.63], [-2.78, 4.01, 17.7], [-1.16, 2.0, 17.6], [-0.0, 2.01, 7.63], [-15.6, 0.0, 7.34], [-0.0, 4.01, 9.55], [-15.6, 2.0, 9.52], [-17.01, 2.0, 11.53], [-15.6, 4.01, 11.51], [-0.03, 4.01, 13.55], [-15.61, 2.0, 13.5], [-16.99, 2.0, 15.5], [-15.55, 4.01, 15.52], [-16.83, 4.01, 17.58], [-15.45, 2.0, 17.44], [-7.69, 2.0, 31.14], [-8.06, 4.0, 31.04], [-1.32, 2.0, 30.57], [-3.15, 2.0, 29.94], [-3.25, 4.01, 30.08], [-5.16, 2.0, 29.75], [-5.18, 4.01, 29.43], [-7.15, 2.0, 29.23], [-9.09, 4.01, 28.65], [-9.12, 2.0, 28.51], [-2.63, 2.0, 28.04], [-2.66, 4.01, 28.03], [-4.67, 0.0, 27.58], [-6.65, 4.01, 27.1], [-6.69, 2.0, 27.02], [-8.65, 4.0, 26.56], [-8.73, 1.99, 26.43], [-2.15, 1.99, 26.02], [-4.08, 0.02, 25.68], [-4.14, 2.01, 25.44], [-6.12, 4.01, 25.06], [-6.17, 2.0, 24.92], [-8.16, 2.0, 24.5], [-1.63, -0.0, 24.04], [-1.74, 2.0, 23.98], [-3.69, 0.0, 23.59], [-3.79, 2.01, 23.34], [-5.68, 4.01, 22.99], [-7.55, 2.0, 22.59], [-7.65, 4.01, 22.42], [-1.09, 4.01, 21.97], [-1.17, 2.0, 21.94], [-3.19, 2.0, 21.5], [-5.16, 2.01, 20.95], [-5.32, 0.0, 20.97], [-7.13, 2.01, 20.51], [-7.07, 0.0, 19.87], [-9.09, 2.0, 19.92], [-2.82, 2.0, 19.58], [-2.68, 4.01, 19.62], [-16.2, 4.0, 31.14], [-16.56, 2.0, 31.04], [-9.83, -0.0, 30.57], [-11.66, 4.01, 29.94], [-11.76, 2.0, 30.08], [-13.66, -0.0, 29.75], [-13.69, 2.0, 29.43], [-15.66, 4.0, 29.23], [-0.58, 2.0, 28.65], [-0.62, 4.01, 28.51], [-11.14, 4.01, 28.04], [-11.17, 2.0, 28.03], [-13.17, 2.01, 27.58], [-15.16, 2.0, 27.1], [-15.2, 4.01, 27.02], [-0.14, 2.0, 26.56], [-0.22, 4.0, 26.43], [-10.66, 4.0, 26.02], [-12.59, 2.03, 25.68], [-12.65, 0.01, 25.44], [-14.62, 2.0, 25.06], [-14.68, 4.01, 24.92], [-16.67, 4.01, 24.5], [-10.13, 2.0, 24.03], [-10.27, 4.01, 23.98], [-12.2, 2.01, 23.58], [-12.31, 0.0, 23.28], [-14.2, 2.01, 22.96], [-16.09, 4.01, 22.58], [-16.17, 2.0, 22.34], [-9.55, 2.0, 22.0], [-9.66, 4.01, 21.98], [-11.7, -0.0, 21.43], [-13.69, 0.0, 20.89], [-13.88, 2.01, 20.93], [-15.74, 0.0, 20.56], [-15.71, 2.01, 20.0], [-0.71, 4.01, 19.8], [-11.09, 4.01, 19.48], [-11.0, 2.0, 19.71]], "largest_force_eV_per_A": 0.078}, "run_times": ["structure search with the learned potential PET-MAD and D3 (152 atoms): 281 s on 16 vCPUs (AMD EPYC).", "r²SCAN+rVV10 relaxation of a slab in our DFT code, 7 runs (72 to 152 atoms): 70 to 1,137 s each on 16 vCPUs (AMD EPYC, Intel Xeon).", "r²SCAN+rVV10 single point of a slab in our DFT code, 7 runs (72 to 152 atoms): 46 to 604 s each on 16 vCPUs (AMD EPYC, Intel Xeon)."]}